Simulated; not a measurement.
{"formula": "Ta3V(PO4)6", "space_group": "P1", "property": "orbital make-up of the electronic states", "method": {"name": "r²SCAN+U (U = 1 eV on V), with Löwdin's projections of the states", "program": "our DFT code", "known_error": "In our tests on eleven compounds of Cr to Ni, VASP's U, which acts on other orbitals than our DFT code's, gave the d states 1 to 9 points more of the valence edge, in one made the lowest empty state another band's, and moved the d states' centre up by up to 0.4 eV and the anion's p down by up to 0.6 in the five where those were compared, while another choice of orbitals often changes a share by 10 to 60% of itself."}, "notes": ["Our DFT code projects the states on free atoms' orbitals, made orthogonal by Löwdin's method, and our own script averages over energy, so counts and shares are approximate.", "A shell's centre is the mean energy of the middle 80% of its filled states, over all its element's atoms, and its marks are the means around their 10% and 90% points. Its count includes its share of the bonds, so a formally empty shell has one too.", "What a shell has below the lowest energy that is counted, as in the 2s bands of N, O and F, is left out, so its count can be short.", "Energies are from the valence-band top, and states are counted down to −12 eV. A shell may have gaps between its marks, so its centre is a mean and needn't be a level. Weight in a distant band can pull a mark far out, and the centre too.", "The U lowers the filled states of the shell that it acts on and raises the empty ones, so these figures depend on its size.", "The shares of the highest filled and the lowest empty state are means over any states that are degenerate with them. Those within 0.3 eV can differ, since a flatter band nearby can outweigh that state.", "The rest of the states lies in shells that aren't named, such as most elements' outer s, or in no orbital, as between the atoms. Most metals' empty p shells aren't projected on, so their neighbours' counts and shares take in part of that weight.", "These states are calculated without spin–orbit coupling, which would split Ta 5d.", "The remaining notes are on the crystal's structure and ground state.", "In our tests on oxides, the gap in r²SCAN with a U missed measured ones by 0.5 eV on average, and was about as often too wide as too narrow.", "r²SCAN+U can choose the wrong magnetic order, or give one to a crystal that really has none.", "With a U, an order of the d orbitals can distort a crystal far more than it really does."], "caution": "The crystal's structure or ground state is in some doubt; see the notes after the results.", "values": {"filled_shells": {"Ta 5d": {"electrons_per_atom": 2.3, "centre_eV": -6.7, "lower_mark_eV": -10.4, "upper_mark_eV": -3.9}, "V 3d": {"electrons_per_atom": 3.0, "centre_eV": -2.25, "lower_mark_eV": -7.1, "upper_mark_eV": 0.0}, "P 3p": {"electrons_per_atom": 1.0, "centre_eV": -7.16, "lower_mark_eV": -9.1, "upper_mark_eV": -4.0}, "O 2p": {"electrons_per_atom": 5.0, "centre_eV": -4.91, "lower_mark_eV": -8.8, "upper_mark_eV": -2.4}}, "shares_within_0.3_eV_of_the_valence_band_top_percent": {"V 3d": 75, "O 2p": 20, "P 3p": 2, "Ta 5d": 1, "the rest": 2}, "shares_within_0.3_eV_of_the_conduction_band_bottom_percent": {"V 3d": 82, "O 2p": 9, "Ta 5d": 4, "P 3p": 3, "the rest": 2}, "shares_of_the_highest_filled_state_percent": {"V 3d": 74, "O 2p": 22, "P 3p": 2, "the rest": 2}, "shares_of_the_lowest_empty_state_percent": {"V 3d": 80, "O 2p": 8, "Ta 5d": 6, "P 3p": 3, "the rest": 2}, "other_spins_edge_below_the_valence_band_top_eV": 1.97, "other_spins_edge_above_the_conduction_band_bottom_eV": 0.53, "top_and_bottom_have_opposite_spins": false}, "structure": {"cell": {"a": 8.638, "b": 8.641, "c": 8.936, "alpha": 61.14, "beta": 61.14, "gamma": 60.02}, "sites": [["Ta", "1a", 0, 0, 0], ["Ta", "1a", 0.2139, 0.2167, 0.3543], ["Ta", "1a", 0.7155, 0.7182, 0.8493], ["V", "1a", 0.5013, 0.5, 0.4969], ["P", "1a", 0.1117, 0.3924, 0.6738], ["P", "1a", 0.3251, 0.8847, 0.1815], ["P", "1a", 0.3905, 0.8224, 0.6748], ["P", "1a", 0.6085, 0.3269, 0.1808], ["P", "1a", 0.8204, 0.1133, 0.6739], ["P", "1a", 0.8835, 0.6086, 0.1829], ["O", "1a", 0.0001, 0.1242, 0.51], ["O", "1a", 0.0579, 0.4272, 0.2065], ["O", "1a", 0.0667, 0.2273, 0.8425], ["O", "1a", 0.1171, 0.3671, 0.5117], ["O", "1a", 0.1422, 0.9412, 0.1472], ["O", "1a", 0.2292, 0.8598, 0.8469], ["O", "1a", 0.2896, 0.4022, 0.6505], ["O", "1a", 0.3091, 0.0555, 0.2109], ["O", "1a", 0.3445, 0.7108, 0.3404], ["O", "1a", 0.36, 0.0065, 0.5155], ["O", "1a", 0.3991, 0.6609, 0.6483], ["O", "1a", 0.4249, 0.3091, 0.2116], ["O", "1a", 0.4903, 0.8617, 0.0071], ["O", "1a", 0.5723, 0.7864, 0.6998], ["O", "1a", 0.6077, 0.3447, 0.3392], ["O", "1a", 0.6375, 0.4941, 0.0081], ["O", "1a", 0.6531, 0.2888, 0.6557], ["O", "1a", 0.7141, 0.5992, 0.3466], ["O", "1a", 0.7698, 0.1455, 0.144], ["O", "1a", 0.7862, 0.9409, 0.7003], ["O", "1a", 0.8548, 0.6413, 0.0113], ["O", "1a", 0.8649, 0.0646, 0.8421], ["O", "1a", 0.9374, 0.7718, 0.1469], ["O", "1a", 0.9403, 0.5721, 0.703]], "relaxed_in": "r²SCAN+U (U = 1 eV on V)", "starting_structure": "a guess, made by putting other elements into another crystal's structure, and relaxing or resizing it with learned potentials"}, "ground_state": {"method": "r²SCAN+U", "program": "our DFT code", "energy_above_hull_meV_per_atom": 0, "magnetic_order": "ferromagnetic", "kind_of_order_is_decided_in_this_method": false}, "notes_on_the_results": {"notes": ["The remaining notes are on the crystal's structure and ground state.", "The crystal's structure is within 0.1 Å of space group R3.", "The crystal's relaxation began in space group R3 with 34 atoms in the primitive cell, and didn't keep that symmetry.", "The magnetic order is undecided, since the lowest states are too close to rank with confidence. The spins lie 8.6 Å or more apart and hardly couple, so they would be paramagnetic at all but the lowest temperatures.", "The electrons with a U may settle in several states, and this is the lowest that a search found in this cell."]}, "run_times": {"this_property": ["Our DFT code, r²SCAN+U single point with density of states (34 atoms, 4×4×4 k-mesh, 8×8×8 k-mesh for the density of states, spin-polarised): 12 min on 16 vCPUs (AMD EPYC)."]}}